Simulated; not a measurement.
{"formula": "YSc5Al4", "space_group": "P4/mmm", "property": "electric field gradients and quadrupole couplings", "method": {"name": "r²SCAN", "program": "dft", "known_error": "In our tests on 74 crystals, none a known magnet or with a U, 83 quadrupole couplings lay typically 10% from the measured ones, but small ones can be far off, and in four salts with nearly degenerate d orbitals Fe's Mössbauer splittings were mostly 1.6 to 3 times too large."}, "notes": ["The gradients are for atoms at rest. Vzz is the tensor's principal value of largest size. A coupling is the size of eQVzz/h, for the isotope's tabulated quadrupole moment Q (Stone, IAEA, INDC(NDS)-0833, 2021). A site's number counts its element's sites in the structure's order.", "The gradients are those of the magnetic state, whose order, uneven filling of the orbitals or slight distortion can give a site a gradient or an asymmetry that the structure's symmetry forbids. Where it makes a site's atoms differ, the largest is given. An NQR line leaves out the hyperfine field of that order, which would split it."], "caution": "Some of these results are doubtful; see the notes after them.", "values": {"sites": {"Y": {"Vzz_1e21_V_per_m2": -3.12, "asymmetry": 0.0}, "Sc1": {"Vzz_1e21_V_per_m2": -0.11, "asymmetry": 0.0, "isotope": "45Sc", "quadrupole_coupling_size_MHz": 0.566, "highest_NQR_line_MHz": 0.121}, "Sc2": {"Vzz_1e21_V_per_m2": -0.16, "asymmetry": 0.0, "isotope": "45Sc", "quadrupole_coupling_size_MHz": 0.835, "highest_NQR_line_MHz": 0.179}, "Sc3": {"Vzz_1e21_V_per_m2": -0.09, "asymmetry": 0.0, "isotope": "45Sc", "quadrupole_coupling_size_MHz": 0.469, "highest_NQR_line_MHz": 0.101}, "Al1": {"Vzz_1e21_V_per_m2": -0.53, "asymmetry": 0.0, "Vzz_axis": "along c", "isotope": "27Al", "quadrupole_coupling_size_MHz": 1.86, "highest_NQR_line_MHz": 0.559}, "Al2": {"Vzz_1e21_V_per_m2": -0.02}}}, "structure": {"cell": {"a": 3.383, "c": 18.494}, "sites": [["Y", "1a", 0, 0, 0], ["Sc", "1d", 0.5, 0.5, 0.5], ["Sc", "2h", 0.5, 0.5, 0.1345], ["Sc", "2h", 0.5, 0.5, 0.3187], ["Al", "2g", 0, 0, 0.2267], ["Al", "2g", 0, 0, 0.4094]], "relaxed_in": "r²SCAN", "starting_structure": "a calculated one from the Alexandria database"}, "ground_state": {"method": "r²SCAN", "program": "dft", "energy_above_hull_meV_per_atom": 55, "magnetic_order": "ferromagnetic", "kind_of_order_is_decided_in_this_method": false}, "notes_on_the_results": {"notes": ["By Löwdin's projections, Al1's p orbital along the axis of Vzz holds 0.93 electrons, and the two across it 0.82 each on average; Al2's p orbital along the axis of Vzz holds 0.84 electrons, and the two across it 0.83 each on average. These counts move charge from anions to cations, so they compare only between sites with like neighbours, and to about 0.03 electron. In our tests an imbalance of under 0.2 electron followed the gradient poorly.", "At Y, Sc1, Sc2 and Sc3, a coarser mesh of k-points may change the gradient by up to a quarter, or by 0.04 × 10²¹ V/m² where it is small.", "At Al2 the asymmetry comes out as 0.00, with Vzz along c, and 27Al's coupling and highest NQR line as 0.059 and 0.018 MHz. Only Vzz is given as a value, and it shows only that the gradient is near zero, since in a metal so small a one may be mostly the k-mesh's noise.", "The remaining notes are on the crystal's structure and ground state.", "The magnetic order is undecided, since the lowest states are too close to rank with confidence. DFT often gives a metal weak moments that the real one lacks, so this one's may not be real."]}, "run_times": {"this_property": ["r²SCAN single point with electric field gradients, 2 runs (10 atoms, spin-polarised): 22 s (900 k-points) and 45 s (1,944 k-points) on 16 vCPUs (AMD EPYC).", "r²SCAN single point (10 atoms, 484 k-points, spin-polarised): 19 s on 16 vCPUs (AMD EPYC).", "Together these used 23 vCPU-minutes."]}}